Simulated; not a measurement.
{"formula": "MnRuRhSb", "space_group": "F-43m", "property": "magnetocrystalline anisotropy and orbital moments", "method": {"name": "r²SCAN with spin–orbit coupling, by second variation with a local stand-in for r²SCAN's exchange–correlation kernel in the spins' response", "program": "dft", "known_error": "We haven't tested its orbital moments against measurements."}, "notes": ["Orbital moments are means over a site's atoms, within atomic spheres, in second variation, and positive where parallel to the atom's spin.", "The finest k-mesh has 729 points, with 46 empty bands and a smearing of 0.1 eV.", "The remaining notes are on the crystal's structure and ground state.", "r²SCAN can give a metal moments that are too large, or that the real one lacks, and can choose the wrong order."], "structure": {"cell": {"a": 6.238}, "sites": [["Mn", "4a", 0, 0, 0], ["Ru", "4c", 0.25, 0.25, 0.25], ["Rh", "4d", 0.75, 0.75, 0.75], ["Sb", "4b", 0.5, 0.5, 0.5]], "relaxed_in": "r²SCAN", "starting_structure": "a calculated one from the Alexandria database"}, "values": {"anisotropy_constant_MJ_per_m3": null, "spin_magnetisation_T": 0.96, "orbital_moments_μB": {"spins along a": {"Mn": 0.018, "Ru": -0.014, "Rh": 0.017}}}, "ground_state": {"method": "r²SCAN", "program": "dft", "energy_above_hull_meV_per_atom": 16, "magnetic_order": "ferromagnetic"}, "notes_on_the_results": {"notes": ["Spin–orbit coupling is added to the collinear state by second variation. In r²SCAN the spin moments within atomic spheres are Mn 3.92, Ru 0.54, Rh 0.52 μB.", "The crystal and its order are cubic, so to second order in the coupling no direction is favoured. The fourth-order constant that is left isn't calculated. In a metal it is usually some hundredths of a MJ/m³, but can be much more where an atom has a large orbital moment."]}, "run_times": {"this_property": ["r²SCAN single point with force-theorem magnetic anisotropy (4 atoms, 9×9×9 k-mesh, spin-polarised): 29 s on 4 vCPUs (AMD EPYC)."]}}